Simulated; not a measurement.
{"formula": "K2HgSnSe4", "space_group": "I-42m", "property": "band gap", "method": {"name": "HSE06, without phonons or spin–orbit coupling, but for the values that name the coupling", "program": "dft", "known_error": "In our tests on 150 semiconductors to which it gave 1 to 4 eV, HSE06 missed the measured gap by 0.3 eV on average, and was up to about 1 eV too narrow in ionic ones."}, "notes": ["HSE06's band edges were sought on its k-mesh, at points where the ground state's bands lie at or near their edges, and where its own levels pointed to a narrower gap. So a place that symmetry doesn't fix is usually taken from those bands, and is only rough.", "The change that spin–orbit coupling makes to the gap is from HSE06 made self-consistent with it.", "In our tests on 16 gaps under 4 eV, HSE06 with the coupling was 0.2 eV narrower than measured on average, and it can be 1 eV narrower in an ionic crystal.", "Coordinates of k are in the reciprocal axes of the conventional cell."], "values": {"band_gap_eV": 2.44, "gap_type": "indirect, but nearly direct", "valence_top_at": "near k = (0.2, 0.17, 0.02)", "conduction_bottom_at": "Γ", "least_direct_gap_eV": 2.47, "least_direct_gap_at": "Γ", "band_gap_with_spin_orbit_eV": 2.34, "gap_type_with_spin_orbit": "direct, or nearly so", "least_direct_gap_with_spin_orbit_eV": 2.34}, "measured": ["Measured on K2HgSnSe4 (tetragonal): band gap 2.01 eV."], "structure": {"cell": {"a": 8.007, "c": 6.995}, "sites": [["K", "4c", 0, 0.5, 0], ["Hg", "2a", 0, 0, 0], ["Sn", "2b", 0, 0, 0.5], ["Se", "8i", 0.1743, 0.1743, 0.2685]], "relaxed_in": "r²SCAN+rVV10", "starting_structure": "a calculated one from the Alexandria database"}, "ground_state": {"method": "r²SCAN+rVV10", "program": "dft", "energy_above_hull_meV_per_atom": 0, "band_gap_eV": 1.93, "band_gap_with_spin_orbit_eV": 1.85, "magnetic_order": "none"}, "notes_on_the_results": {"notes": ["At their nearest, the two edges' k-points lie 0.21 Å⁻¹ apart.", "The remaining notes are on the crystal's structure and ground state.", "The crystal's relaxation began in space group C2 with 8 atoms in the primitive cell, and ended within 0.03 Å of the higher symmetry of space group I-42m."]}, "run_times": {"this_property": ["HSE06 single point with band energies, 2 runs (8 atoms): 19 s (16 k-points, bands at 2 k-points) and 38 s (45 k-points, bands at 12 k-points) on 16 vCPUs (Intel Xeon).", "HSE06+SOC single point with band energies (8 atoms, 16 k-points, bands at 2 k-points): 2.8 min on 16 vCPUs (Intel Xeon).", "Together these used 60 vCPU-minutes."]}}